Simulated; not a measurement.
{"formula": "SrCuMn2Se4", "space_group": "Cmcm", "property": "relaxed structure and formation energy", "method": {"name": "r²SCAN", "program": "dft", "known_error": "On magnetic metals in our tests, it missed measured formation enthalpies by 0.08 eV per atom and volumes by 2% on average. Its competing phases and elements may have used any of our builds. Put on one zero, their energies agreed within 0.13 meV per atom in nine of ten, but about one magnetic run in fifty ended in another state."}, "notes": ["A learned potential took the relaxation's first steps, and DFT finished it. No distortion of lower symmetry was looked for, except any that an order of spins or orbitals brings, so the crystal may be unstable against one.", "The hull is built from a list of measured and predicted phases of these elements, in the same method. Most of those were relaxed by a learned potential and then loosely by DFT, which in a few left the potential's cell as it was.", "In our tests the cohesive energies of 22 transition metals missed by 0.4 eV per atom on average, and a compound carries its elements' errors in proportion.", "The states at the Fermi level are averaged over about 0.1 eV.", "A label such as Se1 counts that element's sites, in the structure's order.", "Our list of phases has no other structure of this formula, so none was compared.", "Without a U, r²SCAN can turn an insulating sulfide or selenide with moments into a metal, as r²SCAN did GaV₄S₈ in our tests, though most such metals had no gap in HSE06 either.", "r²SCAN can give a metal moments that are too large, or that the real one lacks, and can choose the wrong order."], "structure": {"cell": {"a": 3.956, "b": 12.991, "c": 13.566}, "sites": [["Sr", "4c", 0, 0.1239, 0.25], ["Cu", "4c", 0, 0.846, 0.25], ["Mn", "8f", 0, 0.3703, 0.0624], ["Se", "4a", 0, 0, 0], ["Se", "4c", 0, 0.4457, 0.25], ["Se", "8f", 0, 0.2647, 0.6068]], "relaxed_in": "r²SCAN", "before_relaxation": {"source": "a calculated one from the Alexandria database", "space_group": "Cmcm", "cell": {"a": 3.952, "b": 12.983, "c": 13.619}, "sites": [["Sr", "4c", 0, 0.1295, 0.25], ["Cu", "4c", 0, 0.8478, 0.25], ["Mn", "8f", 0, 0.3723, 0.0658], ["Se", "4a", 0, 0, 0], ["Se", "4c", 0, 0.4506, 0.25], ["Se", "8f", 0, 0.2614, 0.6042]]}}, "values": {"formation_energy_eV_per_atom": -1.037, "energy_above_hull_meV_per_atom": 82, "cohesive_energy_eV_per_atom": 3.82, "band_gap_eV": 0.0, "states_at_fermi_level_per_eV_per_atom": 0.41, "unenhanced_sommerfeld_coefficient_mJ_per_K2_per_mol_of_atoms": 0.97, "density_g_per_cm3": 5.5, "volume_Å3_per_atom": 21.79, "magnetic_order": "ferromagnetic", "kind_of_order_is_decided_in_this_method": true, "net_moment_μB_per_formula_unit": 9.0, "dimensions_of_bonding": 3, "is_polar": false, "nearest_neighbours_Å": {"Cu–Se": 2.36, "Mn–Se": 2.67, "Sr–Se": 3.04}, "neighbours": {"Sr": "8 Se (2 at 3.04, 4 at 3.13 and 2 at 3.75 Å) and 3 Cu (2 at 3.50 and 1 at 3.61 Å) [1 more Se at 4.18 Å]", "Cu": "4 Se (2 at 2.36 and 2 at 2.42 Å) [CuSe₄ tetrahedron, angles 107 to 114°]", "Mn": "6 Se (1 at 2.67, 2 at 2.71 and 3 at 2.73 Å) [MnSe₆ octahedron, angles 82 to 94°]", "Se1": "4 Mn at 2.73 Å and 2 Sr at 3.75 Å", "Se2": "2 Cu at 2.36 Å (114° apart), 2 Mn at 2.73 Å and 2 Sr at 3.04 Å", "Se3": "1 Cu at 2.42 Å, 3 Mn (1 at 2.67 and 2 at 2.71 Å) and 2 Sr at 3.13 Å"}, "shortest_distances_of_other_pairs_Å": {"Cu–Mn": 3.24, "Mn–Mn": 3.77, "Sr–Sr": 3.96, "Cu–Cu": 3.96}, "lowest_mixture_of_other_formulas": [{"formula": "MnSe", "space_group": "F-43m", "share_of_atoms": 0.375, "formation_energy_eV_per_atom": -0.94, "structure_is_from": "the Materials Project"}, {"formula": "SrSe", "space_group": "Fm-3m", "share_of_atoms": 0.25, "formation_energy_eV_per_atom": -2.376, "structure_is_from": "the Materials Project"}, {"formula": "CuMn2Se4", "space_group": "Fd-3m", "share_of_atoms": 0.219, "formation_energy_eV_per_atom": -0.651, "structure_is_by_analogy": true}, {"formula": "Cu3Se2", "space_group": "P-42_1m", "share_of_atoms": 0.156, "formation_energy_eV_per_atom": -0.191, "structure_is_from": "the Materials Project"}], "energy_above_that_mixture_meV_per_atom": 82}, "notes_on_the_results": {"notes": ["Through its 8 Se, Sr shares faces with 2 Sr, edges with 3 Cu and 10 Mn, and corners with 2 Sr, 2 Cu and 4 Mn. Through its 4 Se, Cu shares edges with 3 Sr and 4 Mn, and corners with 2 Sr, 2 Cu (Cu–Se–Cu 114°) and 2 Mn. Through its 6 Se, Mn shares edges with 5 Sr, 2 Cu and 5 Mn, and corners with 2 Sr, 1 Cu and 3 Mn (Mn–Se–Mn 138 to 180°).", "The formation energy is relative to fcc Sr (ferromagnetic in r²SCAN, unlike the real metal; the moments lower that metal by about 8 meV per Sr atom), fcc Cu, antiferromagnetic δ-Mn (lower in r²SCAN than its usual form) and trigonal Se.", "The MnSe in the mixture lies 40 meV per atom below its usual form, which is in space group Fm-3m (COD 1541251)."]}, "run_times": {"relaxation_and_ground_state": ["The learned potential PET-OMat, first guess at the structure, which DFT may not use (16 atoms): 7 s on 4 vCPUs (Intel Xeon).", "r²SCAN single point (16 atoms, 24 k-points, spin-polarised): 24 s on 4 vCPUs (AMD EPYC).", "r²SCAN single point, 15 runs (spin-polarised): from 15 s (16 atoms, 180 k-points, light settings) to 49 s (32 atoms, 90 k-points, light settings) on 16 vCPUs (AMD EPYC), summing to 8.7 min.", "r²SCAN relaxation, 2 runs (16 atoms, 180 k-points, spin-polarised): 43 s (7 steps) and 48 s (5 steps) on 16 vCPUs (AMD EPYC).", "r²SCAN single point with band energies, 2 runs (16 atoms, 324 k-points, spin-polarised): 41 s (bands at 15 k-points) and 76 s (bands at 124 k-points) on 16 vCPUs (AMD EPYC).", "Together these used 3.3 vCPU-hours."]}}